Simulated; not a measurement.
{"formula": "YPd4Ag", "space_group": "F-43m", "property": "orbital make-up of the electronic states", "method": {"name": "r²SCAN, with Löwdin's projections of the states", "program": "our DFT code", "known_error": "In our tests on 61 crystals, our DFT code and VASP agreed within 0.05 eV on a centre and 1 point on a share nine times in ten, but another choice of orbitals often changes a share by 10 to 60% of itself, and typically moves a centre by 0.1 eV, or by 0.3 for an early metal's d and 0.7 for a metal's p."}, "notes": ["Our DFT code projects the states on free atoms' orbitals, made orthogonal by Löwdin's method, and our own script averages over energy, so counts and shares are approximate.", "A shell's centre is the mean energy of the middle 80% of its filled states, over all its element's atoms, and its marks are the means around their 10% and 90% points. Its count includes its share of the bonds, so a formally empty shell has one too.", "Energies are from the Fermi level, and states are counted down to −12 eV, or −17 for Y 4d. A shell may have gaps between its marks, so its centre is a mean and needn't be a level. Weight in a distant band can pull a mark far out, and the centre too.", "Densities of states are of both spins, and are converged to about 5%, except beside narrow peaks and in dips. Those at the Fermi level are averaged over about 0.1 eV, so beside a steep edge they take in its tail.", "The rest of the states lies in shells that aren't named, such as most elements' outer s, or in no orbital, as between the atoms. Most metals' empty p shells aren't projected on, so their neighbours' counts and shares take in part of that weight.", "The d shell of Y is wide enough to take in part of the neighbours' states, so its weight in the filled states and at the Fermi level can be too high."], "values": {"filled_shells": {"Y 4d": {"electrons_per_atom": 1.9, "centre_eV": -2.4, "lower_mark_eV": -4.8, "upper_mark_eV": -0.2}, "Pd 4d": {"electrons_per_atom": 9.3, "centre_eV": -2.73, "lower_mark_eV": -4.7, "upper_mark_eV": -1.0}, "Ag 4d": {"electrons_per_atom": 9.8, "centre_eV": -4.23, "lower_mark_eV": -4.9, "upper_mark_eV": -2.6}}, "states_at_the_fermi_level_per_eV_per_atom": 0.76, "mean_states_per_eV_per_atom_in_ranges_from_the_fermi_level": {"−1.5 to 0 eV": 1.09, "−0.3 to 0 eV": 0.84, "0 to 0.3 eV": 0.51, "0 to 1.5 eV": 0.34}, "shares_at_the_fermi_level_percent": {"Pd 4d": 56, "Y 4d": 20, "Ag 4d": 1, "the rest": 22}, "states_at_the_fermi_level_per_eV_per_atom_of_its_element": {"Y 4d": 0.93, "Pd 4d": 0.64, "Ag 4d": 0.034}}, "structure": {"cell": {"a": 7.484}, "sites": [["Y", "4a", 0, 0, 0], ["Pd", "16e", 0.6246, 0.6246, 0.6246], ["Ag", "4c", 0.25, 0.25, 0.25]], "relaxed_in": "r²SCAN", "starting_structure": "a calculated one from the Alexandria database"}, "ground_state": {"method": "r²SCAN", "program": "our DFT code", "energy_above_hull_meV_per_atom": 56, "magnetic_order": "none"}, "notes_on_the_results": {"notes": ["Within 1.5 eV of the Fermi level the density of states, per eV and atom and averaged over about 0.1 eV, is highest (2.62) at −1.40 eV. It stays above half of that from −2.12 to −1.12 eV, which reaches beyond those 1.5 eV. Within 1.5 eV of the Fermi level it is lowest (0.18) at +0.60 eV."]}, "run_times": {"this_property": ["Our DFT code, r²SCAN single point with density of states (6 atoms, 8×8×8 k-mesh, 15×15×15 k-mesh for the density of states): 29 s on 4 vCPUs (AMD EPYC)."]}}